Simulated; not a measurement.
{"formula": "Sc4ZrPd", "space_group": "P4/mmm", "property": "magnetic ground state among collinear orders", "method": {"name": "r²SCAN", "program": "dft", "known_error": "On metals with no moment on V to Ni or in an f shell in our tests, it told rightly whether a magnet has a net moment or is an antiferromagnet in 4 of 7, gave moments to 7 of 18 that have no magnetic order, and made weak magnets' moments several times too large. Its competing phases and elements may have used any of our builds. Put on one zero, their energies agreed within 0.13 meV per atom in nine of ten, but about one magnetic run in fifty ended in another state."}, "notes": ["The moments are spins alone, and a site's is that within a sphere whose radius is about 0.4 of its atom's shortest bond.", "A label such as Sc1 counts that element's sites, in the structure's order.", "r²SCAN can give a metal moments that are too large, or that the real one lacks, and can choose the wrong order."], "caution": "Some of these results are doubtful; see the notes after them.", "values": {"magnetic_order": "antiferromagnetic", "kind_of_order_is_decided_in_this_method": false, "net_moment_μB_per_formula_unit": 0.0, "site_moments_μB": {"Sc1": [0.33, -0.33], "Sc2": [0.28, -0.28]}, "list_of_orders": [{"order": "the ground state's order (spins opposed in all of the Sc1–Sc1 pairs at 3.19 Å, none of the Sc1–Sc2 pairs at 3.27 Å and all of the Sc2–Sc2 pairs at 4.33 Å)", "energy_meV_per_magnetic_atom": -1.3}, {"order": "spins opposed in none of the Sc1–Sc1 pairs at 3.19 Å, none of the Sc1–Sc2 pairs at 3.27 Å and all of the Sc2–Sc2 pairs at 4.33 Å", "energy_meV_per_magnetic_atom": -1.3}, {"order": "parallel spins (0.1 μB on Zr)", "energy_meV_per_magnetic_atom": 0}]}, "structure": {"cell": {"a": 3.341, "c": 11.91}, "sites": [["Sc", "2g", 0, 0, 0.3669], ["Sc", "2h", 0.5, 0.5, 0.1793], ["Zr", "1a", 0, 0, 0], ["Pd", "1d", 0.5, 0.5, 0.5]], "relaxed_in": "r²SCAN", "starting_structure": "a calculated one from the Alexandria database"}, "ground_state": {"method": "r²SCAN", "program": "dft", "energy_above_hull_meV_per_atom": 78}, "notes_on_the_results": {"notes": ["By their coarse meshes of k-points, the list's energies can be several meV off.", "The magnetic order is undecided, since the lowest states are too close to rank with confidence. One of them has a net moment of 1.7 μB per formula unit, and the values are for another. Spins are opposed in all of the Sc1–Sc1 pairs at 3.17 Å and in none of the Sc1–Sc2 pairs at 3.25 Å. The spins form (001) layers 2.2 to 4.3 Å apart, two up and two down.", "This is the lowest state found from 19 collinear starts. The list's distances and energies, per Sc, are from rougher runs with fewer k-points, on the structure relaxed from parallel spins. With the two compared states relaxed and with the full k-points, this state lies 2.1 meV per Sc below parallel spins. The list leaves out further states, from +1.2 up."]}}